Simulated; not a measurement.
{"formula": "KH2PO2", "space_group": "C2/c", "property": "phonon spectrum", "method": {"name": "harmonic phonons by finite displacements in r²SCAN", "program": "The DFT code for the forces and phonopy 4.13 for the interpolation, with our own scripts for the force constants and sums", "known_error": "In our tests of r²SCAN on insulators without moments, the highest optical frequency at Γ, without any longitudinal shift, was typically 1.3% from the measured one (91 crystals) and the entropy at 298 K 1.2% (62), with nine in ten within about 6 and 4%, but one soft polar mode was 30% too low."}, "notes": ["The force constants are from frozen waves at 6 distinct wavevectors, on a superlattice that is at least 10 Å across.", "The LO–TO splitting is from Born charges and ε∞ found by perturbation theory with r²SCAN.", "The optical frequencies at Γ are without the shift of the longitudinal modes.", "The sums over the modes are given whether or not the crystal survives to each temperature, and leave out anharmonicity and thermal expansion.", "An instability between the calculated wavevectors could be missed, as could a weak one to a uniform strain.", "The Debye temperature is that of a Debye spectrum with the same mean frequency, and can lie far from the usual one, which rests on the sound waves.", "The dispersion's lines are in the reciprocal axes of the conventional cell, and run from Γ up to the wave that doubles the primitive cell. A point with * is interpolated, which is least sure for the lowest branches, and can make a real mode imaginary. At ζ = 0 the longitudinal modes have their shift for that direction.", "Wavevectors q are in the reciprocal axes of the conventional cell.", "The remaining notes are on the crystal's structure and ground state.", "The gap in r²SCAN is typically 20 to 30% too narrow, by our tests."], "structure": {"cell": {"a": 7.325, "b": 7.235, "c": 7.164, "beta": 117.08}, "sites": [["K", "4e", 0, 0.1428, 0.25], ["H", "8f", 0.1331, 0.4457, 0.9064], ["P", "4e", 0, 0.6781, 0.25], ["O", "8f", 0.1216, 0.2143, 0.6643]], "relaxed_in": "r²SCAN", "starting_structure": "a measured one from the Crystallography Open Database"}, "values": {"has_imaginary_modes": false, "highest_frequency_cm-1": 2376, "optical_frequencies_at_gamma_cm-1": [66, 71, 90, 113, 114, 123, 125, 129, 137, 142, 165, 166, 168, 171, 183, 469, 472, 796, 816, 905, 908, 1047, 1048, 1073, 1075, 1169, 1175, 1185, 1188, 2342, 2353, 2366, 2366], "highest_longitudinal_frequency_at_gamma_cm-1": 2376, "frequencies_at_zone_boundary_cm-1": {"q = (0, 0, 1/2)": [41, 41, 52, 52, 87, 87, 107, 107, 114, 114, 141, 141, 156, 156, 171, 171, 199, 199, 470, 470, 815, 815, 907, 907, 1047, 1047, 1075, 1075, 1171, 1171, 1195, 1195, 2354, 2354, 2366, 2366], "q = (1/2, 1/2, 1/2)": [47, 64, 73, 77, 100, 102, 104, 116, 118, 132, 132, 149, 150, 157, 163, 171, 178, 186, 472, 480, 798, 814, 907, 908, 1049, 1053, 1074, 1075, 1169, 1177, 1184, 1224, 2346, 2350, 2368, 2372], "q = (1, 0, 0)": [48, 65, 66, 73, 74, 96, 110, 116, 130, 131, 135, 140, 147, 160, 164, 173, 180, 189, 472, 485, 798, 813, 906, 910, 1057, 1061, 1070, 1073, 1171, 1184, 1191, 1196, 2348, 2349, 2369, 2374], "q = (1/2, 1/2, 0)": [54, 58, 74, 83, 93, 95, 113, 115, 122, 124, 134, 135, 155, 157, 159, 163, 186, 197, 475, 477, 808, 809, 906, 909, 1052, 1055, 1074, 1075, 1172, 1175, 1198, 1199, 2347, 2351, 2370, 2371], "q = (1, 0, 1/2)": [64, 64, 80, 80, 103, 103, 109, 109, 124, 124, 142, 142, 154, 154, 168, 168, 173, 173, 478, 478, 806, 806, 908, 908, 1057, 1057, 1072, 1072, 1175, 1175, 1200, 1200, 2348, 2348, 2371, 2371]}, "dispersion_cm-1": {"(ζ, 0, 0)": {"ζ = 0": [0, 0, 0, 66, 71, 90, 113, 114, 123, 125, 129, 137, 142, 165, 168, 171, 171, 231, 469, 472, 810, 816, 905, 908, 1047, 1048, 1075, 1075, 1169, 1175, 1188, 1212, 2353, 2353, 2366, 2366], "ζ = 1/2*": [42, 51, 70, 74, 82, 96, 114, 114, 120, 128, 132, 145, 146, 151, 161, 161, 182, 205, 471, 475, 806, 813, 905, 909, 1052, 1053, 1074, 1076, 1174, 1174, 1195, 1205, 2350, 2351, 2368, 2370], "ζ = 1": [48, 65, 66, 73, 74, 96, 110, 116, 130, 131, 135, 140, 147, 160, 164, 173, 180, 189, 472, 485, 798, 813, 906, 910, 1057, 1061, 1070, 1073, 1171, 1184, 1191, 1196, 2348, 2349, 2369, 2374]}, "(0, ζ, 0)": {"ζ = 0": [0, 0, 0, 66, 71, 90, 113, 114, 123, 125, 129, 142, 159, 165, 166, 168, 183, 191, 469, 490, 796, 816, 905, 908, 1047, 1067, 1073, 1075, 1169, 1185, 1187, 1188, 2342, 2353, 2366, 2376], "ζ = 1/2*": [27, 46, 66, 80, 88, 90, 103, 119, 125, 129, 135, 141, 157, 161, 165, 172, 180, 187, 471, 489, 797, 813, 906, 909, 1050, 1065, 1072, 1073, 1170, 1185, 1187, 1193, 2344, 2351, 2368, 2375], "ζ = 1": [48, 65, 66, 73, 74, 96, 110, 116, 130, 131, 135, 140, 147, 160, 164, 173, 180, 189, 472, 485, 798, 813, 906, 910, 1057, 1061, 1070, 1073, 1171, 1184, 1191, 1196, 2348, 2349, 2369, 2374]}, "(0, 0, ζ)": {"ζ = 0": [0, 0, 0, 66, 71, 90, 113, 116, 123, 125, 129, 137, 142, 165, 167, 168, 171, 242, 469, 472, 814, 816, 905, 908, 1047, 1048, 1074, 1075, 1169, 1175, 1188, 1197, 2353, 2356, 2366, 2366], "ζ = 1/4*": [23, 28, 44, 65, 67, 90, 105, 115, 118, 133, 138, 138, 148, 149, 168, 169, 180, 230, 469, 472, 814, 815, 906, 907, 1047, 1047, 1074, 1075, 1170, 1174, 1191, 1197, 2353, 2355, 2366, 2366], "ζ = 1/2": [41, 41, 52, 52, 87, 87, 107, 107, 114, 114, 141, 141, 156, 156, 171, 171, 199, 199, 470, 470, 815, 815, 907, 907, 1047, 1047, 1075, 1075, 1171, 1171, 1195, 1195, 2354, 2354, 2366, 2366]}}, "density_of_states": {"bin_width_cm-1": 200, "percent_of_modes": [49, 1, 6, 1, 10, 20, 2, 0, 0, 0, 0, 11]}, "mean_frequency_cm-1": 695, "mean_frequency_by_element_cm-1": {"K": 124, "H": 1360, "P": 480, "O": 422}, "debye_temperature_of_the_mean_frequency_K": 1333, "widest_gap_cm-1": 1092, "branch_groups": [{"branches": 18, "range_cm-1": [0, 245], "kinetic_energy_percent": {"O": 41, "K": 33, "P": 19}}, {"branches": 2, "range_cm-1": [469, 490], "kinetic_energy_percent": {"O": 73, "P": 24}}, {"branches": 2, "range_cm-1": [796, 820], "kinetic_energy_percent": {"H": 63, "P": 23, "O": 14}}, {"branches": 2, "range_cm-1": [905, 910], "kinetic_energy_percent": {"H": 95}}, {"branches": 4, "range_cm-1": [1046, 1077], "kinetic_energy_percent": {"H": 48, "O": 42, "P": 10}}, {"branches": 4, "range_cm-1": [1169, 1250], "kinetic_energy_percent": {"H": 47, "O": 27, "P": 26}}, {"branches": 2, "range_cm-1": [2342, 2359], "kinetic_energy_percent": {"H": 96}}, {"branches": 2, "range_cm-1": [2365, 2376], "kinetic_energy_percent": {"H": 98}}], "zero_point_energy_meV_per_atom": 129.2, "vibrational_free_energy_meV_per_atom": {"50 K": 129, "100 K": 126, "200 K": 113, "298 K": 94, "600 K": 8, "1000 K": -151}, "vibrational_entropy_J_per_K_mol_atoms": {"50 K": 2.8, "100 K": 8.1, "200 K": 15.8, "298 K": 21.2, "600 K": 32.9, "1000 K": 43.4}, "isochoric_heat_capacity_J_per_K_mol_atoms": {"50 K": 5.3, "100 K": 9.7, "200 K": 12.5, "298 K": 14.5, "600 K": 19.0, "1000 K": 21.8}, "isochoric_specific_heat_at_298_K_J_per_g_K": 0.837, "mean_on_site_force_constant_N_per_m": {"K": 41, "H": 143, "P": 918, "O": 329}, "rms_displacement_along_one_axis_at_298_K_Å": {"K": 0.161, "H": 0.275, "P": 0.161, "O": 0.18}, "rms_displacement_along_one_axis_at_0_K_Å": {"K": 0.065, "H": 0.161, "P": 0.064, "O": 0.08}, "rms_displacement_by_axis_at_298_K_Å": {"K": {"a": 0.149, "b": 0.17, "c": 0.151}, "H": {"a": 0.273, "b": 0.266, "c": 0.261}, "P": {"a": 0.158, "b": 0.158, "c": 0.15}, "O": {"a": 0.15, "b": 0.193, "c": 0.165}}}, "ground_state": {"method": "r²SCAN", "program": "dft", "energy_above_hull_meV_per_atom": 35, "magnetic_order": "none"}, "notes_on_the_results": {"notes": ["The zone's boundary is listed only where a wave doubles the cell. The softest mode there has 38% of its kinetic energy on K, 31% on O and 29% on P, and moves the atoms mostly along b."]}, "run_times": {"this_property": ["r²SCAN single point, 85 runs: from 8 s (12 atoms, 72 k-points) to 20 s (24 atoms, 36 k-points) on 4 vCPUs (AMD EPYC), summing to 23 min.", "r²SCAN DFPT permittivity and Born charges with their ground state (12 atoms, 75 k-points, further k-points of its own for the field's response): 10 s on 16 vCPUs (AMD EPYC).", "phonopy, phonon spectrum and thermal properties from given force constants (12 atoms): 4 s on 4 vCPUs (AMD EPYC).", "phonopy, phonon density of states from given force constants (12 atoms): 3 s on 4 vCPUs (AMD EPYC).", "phonopy, phonon dispersion from given force constants (12 atoms): 2 s on 4 vCPUs (AMD EPYC).", "Together these used 95 vCPU-minutes."]}}